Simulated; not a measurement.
{"formula": "Hf3SnO8", "space_group": "P2", "property": "point defect", "of": {"defect": "Hf on Sn's site"}, "method": {"name": "HSE06 supercell at one k-point, with the atoms held where r²SCAN left them after a search in PBEsol, and corrected for its size", "program": "VASP 6.6.1, with our DFT code for the band gap and the permittivities, and pydefect 0.10.1 for the correction", "known_error": "This sort of defect wasn't checked systematically, but donors' levels deeper than 0.1 eV were 0.3 eV from measured ones on average, and anion vacancies' 0.5 eV."}, "notes": ["Charges from +2 to −2 were calculated, in a supercell of 96 atoms whose images lie 11.3 Å apart. There, at one mean-value k-point, away from Γ, VASP relaxed 18 defect structures with PBEsol, and then, with r²SCAN, the best at each charge that the defect held. A relaxation stops, often at its first step in the second functional, once it is predicted to gain under 4 meV more in the first or 8 meV in the second, and that gain is counted. One that runs out of steps may have up to 50 meV left. The size correction (after Kumagai and Oba) uses a static permittivity of 17 to 21 by axis.", "An electron that might trap itself beside it wasn't sought.", "The remaining notes are on the crystal's structure and ground state.", "The gap in r²SCAN is typically 20 to 30% too narrow, by our tests."], "caution": "Some of these results are doubtful; see the notes after them.", "values": {"stable_charges": null, "transition_levels": null}, "structure": {"cell": {"a": 4.882, "b": 5.728, "c": 5.217, "beta": 90.51}, "sites": [["Hf", "1a", 0, 0, 0], ["Hf", "1b", 0, 0.6424, 0.5], ["Hf", "1c", 0.5, 0.4998, 0], ["Sn", "1d", 0.5, 0.1474, 0.5], ["O", "2e", 0.2208, 0.7115, 0.83], ["O", "2e", 0.231, 0.9239, 0.329], ["O", "2e", 0.2729, 0.4225, 0.3251], ["O", "2e", 0.2752, 0.2105, 0.8249]], "relaxed_in": "r²SCAN", "starting_structure": "a calculated one from the Materials Project"}, "ground_state": {"method": "r²SCAN", "program": "our DFT code", "energy_above_hull_meV_per_atom": 34, "magnetic_order": "none"}, "notes_on_the_results": {"notes": ["VASP then ran HSE06 on five of the defect's structures and on the perfect cell, with the atoms held. Those are the states that were stable in r²SCAN or might become so, with any other spin that lay lowest in PBEsol but that neither of the two could hold, and the hybrid hasn't tested any other charge. The valence-band top is the perfect cell's highest level, moved by r²SCAN's step from its k-point to the true top, and the gap of 5.5 eV is HSE06's by our DFT code. These values leave out spin–orbit coupling, which hardly changes the ground state's gap.", "Its levels in HSE06 aren't settled, since the study in r²SCAN, with self-interaction taken out, traps a hole on it, and the hybrid binds it less than that study does, and by under 0.6 eV if at all, on a structure from that study.", "Counting from the valence-band top, the study from r²SCAN's energies, in the same gap, has (+1/0) at 0.66 eV; (0/−2) at 4.82 eV. That study's energy at a charge of +1 isn't plain r²SCAN's, whose self-interaction tends to spread a carrier. The trapped hole's energy is taken from its orbital, as calculated in the same structure without that carrier. Not all of that study's levels are settled.", "These further numbers aren't settled. By HSE06's own states, at +2, +1, 0, −1 and −2, the metastable (+1/0) lies 0.34 eV above the valence-band top, (+2/0) lies 0.36 eV above the valence-band top and (0/−2) lies 0.70 eV below the conduction-band bottom."]}, "run_times": {"this_property": ["Our DFT code, r²SCAN single point (12 atoms, 72 k-points): 16 s on 4 vCPUs (Intel Xeon Platinum 8488C).", "Our DFT code, HSE06 single point with band energies (12 atoms, 36 k-points, bands at 2 k-points): 48 s on 16 vCPUs (AMD EPYC).", "Our DFT code, r²SCAN single point with band energies (12 atoms, 128 k-points, bands at 4 k-points): 18 s on 4 vCPUs (Intel Xeon 6975P-C).", "Our DFT code, r²SCAN DFPT Γ-point phonons, permittivity and Born charges with their ground state (12 atoms, 72 k-points, further k-points of its own for the field's response): 28 s on 16 vCPUs (AMD EPYC).", "pydefect, finite-size charge corrections, 26 runs: 2 to 4 s each on 4 vCPUs, summing to 54 s.", "Its runs, timed or not, include those on the perfect crystal, and the semilocal search for the defect's structures."]}}